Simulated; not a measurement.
{"formula": "C19H13BrO2", "space_group": "P2_1", "property": "band gap", "method": {"name": "HSE06, without phonons or spin–orbit coupling, but for the values that name the coupling", "program": "dft", "known_error": ""}, "notes": ["HSE06's band edges were sought on its k-mesh, at points where the ground state's bands lie at or near their edges, and where its own levels pointed to a narrower gap. So a place that symmetry doesn't fix is usually taken from those bands, and is only rough.", "Coordinates of k are in the reciprocal axes of the conventional cell."], "values": {"band_gap_eV": 3.58, "gap_type": "direct", "valence_top_at": "near k = (0.5, 0.46, −0.06)", "conduction_bottom_at": "near k = (0.5, 0.46, −0.06)", "least_direct_gap_eV": 3.58, "band_gap_with_spin_orbit_eV": 3.58}, "structure": {"cell": {"a": 8.283, "b": 5.507, "c": 15.675, "beta": 99.61}, "sites": [["C", "2a", 0.0251, 0.0067, 0.4284], ["C", "2a", 0.0375, 0.6397, 0.3452], ["C", "2a", 0.0519, 0.3091, 0.6164], ["C", "2a", 0.1507, 0.6438, 0.9963], ["C", "2a", 0.163, 0.5777, 0.9131], ["C", "2a", 0.1937, 0.0314, 0.4373], ["C", "2a", 0.2055, 0.6673, 0.3508], ["C", "2a", 0.2269, 0.8575, 0.0325], ["C", "2a", 0.2529, 0.7221, 0.8631], ["C", "2a", 0.2839, 0.8628, 0.3982], ["C", "2a", 0.2681, 0.6596, 0.7773], ["C", "2a", 0.313, 0.5, 0.3098], ["C", "2a", 0.3147, 0.0025, 0.9856], ["C", "2a", 0.3303, 0.9381, 0.9], ["C", "2a", 0.3584, 0.7994, 0.7302], ["C", "2a", 0.423, 0.0779, 0.8501], ["C", "2a", 0.447, 0.6492, 0.2789], ["C", "2a", 0.4398, 0.0092, 0.7677], ["C", "2a", 0.4636, 0.887, 0.4098], ["H", "2a", 0.0243, -0.0119, 0.6902], ["H", "2a", 0.0467, 0.6385, 0.5428], ["H", "2a", 0.0823, 0.5317, 0.0344], ["H", "2a", 0.1052, 0.4127, 0.8849], ["H", "2a", 0.183, 0.2865, 0.6214], ["H", "2a", 0.2156, 0.9071, 0.0982], ["H", "2a", 0.2068, 0.4975, 0.7494], ["H", "2a", 0.2575, 0.1804, 0.4738], ["H", "2a", 0.3682, 0.3608, 0.3551], ["H", "2a", 0.3736, 0.167, 0.0136], ["H", "2a", 0.3675, 0.7488, 0.6642], ["H", "2a", 0.3911, 0.7981, 0.2379], ["H", "2a", 0.4844, 0.2394, 0.8788], ["O", "2a", 0.4546, 0.5143, 0.5365], ["O", "2a", 0.4573, 0.2562, 0.6438], ["Br", "2a", 0.1903, 0.3184, 0.2121]], "relaxed_in": "r²SCAN+rVV10", "starting_structure": "a measured one from the Crystallography Open Database"}, "ground_state": {"method": "r²SCAN+rVV10", "program": "dft", "energy_above_hull_meV_per_atom": 194, "band_gap_eV": 2.88, "magnetic_order": "none"}, "notes_on_the_results": {"notes": ["Spin–orbit coupling doesn't change the gap in r²SCAN on this structure, and so is taken not to change HSE06's."]}, "run_times": {"this_property": ["HSE06 single point with band energies (70 atoms, 18 k-points, bands at 8 k-points): 1.8 min on 32 vCPUs (Intel Xeon).", "r²SCAN single point, 2 runs (70 atoms): 21 s (18 k-points) and 38 s (60 k-points) on 16 vCPUs (Intel Xeon).", "r²SCAN single point with band energies, 3 runs (70 atoms, 18 k-points): from 23 s (bands at 43 k-points) to 58 s (bands at 32 k-points) on 16 vCPUs, summing to 2.0 min.", "r²SCAN+SOC single point with band energies (70 atoms, 18 k-points, with a search for the band edges over many further k-points): 2.0 min on 16 vCPUs (AMD EPYC).", "Together these used 2.2 vCPU-hours.", "Of these, the runs added for a study of the band edges with spin–orbit coupling (methods run: r²SCAN, r²SCAN+SOC) used 79 vCPU-minutes.", "A calculation may also rest on runs that weren't added for it."]}}